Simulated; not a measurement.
{"formula": "Cr2GeVTe6", "space_group": "R3", "property": "Bader charges", "method": {"name": "r²SCAN+rVV10, with Bader's analysis of the density", "program": "our DFT code", "known_error": "In our tests on over 100 crystals, our DFT code's and VASP's mean charges of an element differed by 0.01 e in the median, and by about 0.3 e at most, in perchlorates, where our DFT code's match a calculation with all the electrons."}, "notes": ["A Bader charge is not an oxidation state: in a salt it's usually smaller, and in an alloy it also counts how the atoms share the space.", "Our own script averages the atoms' charges, and gives any maximum of the density on a bond between two like atoms of a non-metal or metalloid to those atoms.", "Electrons between the atoms, as in an electride, count as an atom's unless the density has a maximum there.", "The values leave out spin–orbit coupling.", "The remaining notes are on the crystal's structure and ground state.", "r²SCAN+rVV10 can give a metal moments that are too large, or that the real one lacks, and can choose the wrong order."], "structure": {"cell": {"a": 7.007, "c": 18.335}, "sites": [["Cr", "3a", 0, 0, 0], ["Cr", "3a", 0, 0, 0.4986], ["Ge", "3a", 0, 0, 0.1895], ["V", "3a", 0, 0, 0.6845], ["Te", "9b", 0.0042, 0.6829, 0.0903], ["Te", "9b", 0.017, 0.367, 0.2601]], "relaxed_in": "r²SCAN+rVV10", "starting_structure": "a calculated one from the Alexandria database"}, "values": {"mean_charges_e": {"Cr": 0.99, "Ge": 0.48, "V": 1.16, "Te": -0.6}, "mean_basin_volumes_Å3": {"Cr": 12.5, "Ge": 18.1, "V": 12.1, "Te": 34.1}}, "ground_state": {"method": "r²SCAN+rVV10", "program": "our DFT code", "energy_above_hull_meV_per_atom": 109, "magnetic_order": "ferromagnetic"}, "run_times": {"this_property": ["Our DFT code, r²SCAN+rVV10 single point with Bader charges (10 atoms, 7×7×7 k-mesh, spin-polarised): 61 s on 16 vCPUs (AMD EPYC)."]}}